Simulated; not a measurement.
{"formula": "Ru2TiSi", "space_group": "Fm-3m", "property": "relaxed structure and formation energy", "method": {"name": "r²SCAN", "program": "dft", "known_error": "On alloys and other crystals with few anions or none in our tests, it missed measured formation enthalpies by 0.05 eV per atom and volumes by 1.5% on average."}, "notes": ["A learned potential took the relaxation's first steps, and DFT finished it. No distortion of lower symmetry was looked for, except any that an order of spins or orbitals brings, so the crystal may be unstable against one.", "The hull is built from a list of measured and predicted phases of these elements, in the same method. Most of those were relaxed by a learned potential and then loosely by DFT, which in a few left the potential's cell as it was.", "In our tests the cohesive energies of 22 transition metals missed by 0.4 eV per atom on average, and a compound carries its elements' errors in proportion.", "The formation energy is relative to hcp Ru, ω-Ti (lower in r²SCAN than its usual form) and diamond Si.", "Our list of phases has no other structure of this formula, so none was compared.", "The relaxed crystal is itself among the listed phases, one from the Materials Project.", "In an intermetallic compound, boride, carbide or silicide of a transition metal, the gap in r²SCAN can be too wide as well as too narrow."], "caution": "Some of these results are doubtful; see the notes after them.", "structure": {"cell": {"a": 5.96}, "sites": [["Ru", "8c", 0.25, 0.25, 0.25], ["Ti", "4a", 0, 0, 0], ["Si", "4b", 0.5, 0.5, 0.5]], "relaxed_in": "r²SCAN", "before_relaxation": {"source": "a calculated one from the Materials Cloud three-dimensional crystals database, as copied in the data set Massive Atomic Diversity", "space_group": "Fm-3m", "cell": {"a": 5.933}, "sites": [["Ru", "8c", 0.25, 0.25, 0.25], ["Ti", "4a", 0, 0, 0], ["Si", "4b", 0.5, 0.5, 0.5]]}}, "values": {"formation_energy_eV_per_atom": -0.968, "energy_above_hull_meV_per_atom": 0, "cohesive_energy_eV_per_atom": 6.45, "band_gap_eV": 0.11, "gap_is_direct": false, "least_direct_gap_eV": 0.7, "density_g_per_cm3": 8.72, "volume_Å3_per_atom": 13.23, "magnetic_order": "none", "dimensions_of_bonding": 3, "is_polar": false, "nearest_neighbours_Å": {"Ru–Si": 2.58, "Ru–Ti": 2.58}, "neighbours": {"Ru": "4 Ti at 2.58 Å, 4 Si at 2.58 Å and 6 Ru at 2.98 Å", "Ti": "8 Ru at 2.58 Å and 6 Si at 2.98 Å", "Si": "8 Ru at 2.58 Å and 6 Ti at 2.98 Å"}, "lowest_mixture_of_other_formulas": [{"formula": "Ti3Ru4Si", "space_group": "R-3m", "share_of_atoms": 0.571, "formation_energy_eV_per_atom": -0.89, "structure_is_from": "Alexandria"}, {"formula": "TiRu6Si5", "space_group": "Cmmm", "share_of_atoms": 0.429, "formation_energy_eV_per_atom": -0.743, "structure_is_from": "Alexandria"}], "energy_above_that_mixture_meV_per_atom": -141}, "measured": ["Measured: band gap 0.24 eV (polycrystal)."], "notes_on_the_results": {"notes": ["With a gap as narrow as this crystal's, r²SCAN can put the wrong valley lowest, as it does in Ge.", "No moments survive from a start with parallel spins.", "The band gap is indirect, from Γ to X. The least direct gap lies at Γ."]}, "run_times": {"relaxation_and_ground_state": ["The learned potential PET-MAD, first guess at the structure, which DFT may not use (4 atoms): 12 s on 4 vCPUs (Intel Xeon).", "r²SCAN single point, 5 runs (4 atoms): from 1 s (6×6×6 k-mesh, light settings) to 6 s (6×6×6 k-mesh, spin-polarised) on 4 vCPUs, summing to 13 s.", "r²SCAN relaxation (4 atoms, 7×7×7 k-mesh, 4 steps): 6 s on 4 vCPUs (Intel Xeon 6975P-C).", "r²SCAN single point with band energies, 3 runs (4 atoms, 432 k-points): from 2 s (bands at 11 k-points) to 4 s (bands at 97 k-points) on 4 vCPUs (Intel Xeon), summing to 8 s.", "Together these used 2.6 vCPU-minutes."]}}